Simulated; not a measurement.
{"series": "Bi in the voids of amorphous alloys that are about half Co", "what_changes": "the other metal", "about": "These values are gathered from the members' own records, and the series may have further members that aren't given here. A pair of members is compared in the methods that have both. The methods disagree on it if two put it in opposite orders, each by more than any stated margin, and it's otherwise too close to tell if one is within that margin. Signs are counted likewise. A percentage is null where the mean size is within the margin. Agreement between methods doesn't show that they're right.", "quantities": [{"quantity": "the mean solution energy of an extra atom that was put into a void, against its element, in eV", "methods_and_checks": ["Plane-wave PAW DFT, on paths that a learned potential proposed, in cells of 100 to 120 atoms that learned potentials quenched. The other methods are single points on them, and PBEsol's and RPBE's are scaled to their own volumes. This missed its check. In 16 scored cases in glasses of metals alone, the main method's mean barrier was on average 48% from the measured activation energy of diffusion (Hahn et al., 1987; Dörner and Mehrer, 1991; Sharma et al., 1994; Faupel et al., 2003; Rigoni et al., 2024), and too low in all, where our mark was 20%. So these single hops' barriers and rates shouldn't be taken for those of long-range diffusion. Changes between guests in one glass were off by a mean of 0.18 eV, or 65% of their measured size, and 8 of the 8 over 0.3 eV had the right sign. Ag's mean barrier in CuZr was 32% over a doubtful measurement that we had set aside beforehand. No solution energy was checked. Sites differ, so in nitrides and carbides a case's mean solution energy has a standard error of about 0.24 eV (34% of its typical size), and its mean barrier one of 0.23 eV (18%). In other hosts those are 0.16 eV (26%) and 0.18 eV (16%)."], "members": [{"member": "amorphous Co₅₀Ti₅₀"}, {"member": "amorphous Co₅₀Zr₅₀"}, {"member": "amorphous Co₅₀Ta₅₀"}, {"member": "amorphous Co₅₅W₄₅"}]}, {"quantity": "the mean barrier of the lowest single hop that was found from where it came to rest, in eV", "methods_and_checks": ["Plane-wave PAW DFT, on paths that a learned potential proposed, in cells of 100 to 120 atoms that learned potentials quenched. The other methods are single points on them, and PBEsol's and RPBE's are scaled to their own volumes. This missed its check. In 16 scored cases in glasses of metals alone, the main method's mean barrier was on average 48% from the measured activation energy of diffusion (Hahn et al., 1987; Dörner and Mehrer, 1991; Sharma et al., 1994; Faupel et al., 2003; Rigoni et al., 2024), and too low in all, where our mark was 20%. So these single hops' barriers and rates shouldn't be taken for those of long-range diffusion. Changes between guests in one glass were off by a mean of 0.18 eV, or 65% of their measured size, and 8 of the 8 over 0.3 eV had the right sign. Ag's mean barrier in CuZr was 32% over a doubtful measurement that we had set aside beforehand. No solution energy was checked. Sites differ, so in nitrides and carbides a case's mean solution energy has a standard error of about 0.24 eV (34% of its typical size), and its mean barrier one of 0.23 eV (18%). In other hosts those are 0.16 eV (26%) and 0.18 eV (16%)."], "members": [{"member": "amorphous Co₅₀Ti₅₀"}, {"member": "amorphous Co₅₀Zr₅₀"}, {"member": "amorphous Co₅₀Ta₅₀"}, {"member": "amorphous Co₅₅W₄₅"}]}, {"quantity": "the mean energy at that hop's top, against the guest's element, in eV", "methods_and_checks": ["Plane-wave PAW DFT, on paths that a learned potential proposed, in cells of 100 to 120 atoms that learned potentials quenched. The other methods are single points on them, and PBEsol's and RPBE's are scaled to their own volumes. This missed its check. In 16 scored cases in glasses of metals alone, the main method's mean barrier was on average 48% from the measured activation energy of diffusion (Hahn et al., 1987; Dörner and Mehrer, 1991; Sharma et al., 1994; Faupel et al., 2003; Rigoni et al., 2024), and too low in all, where our mark was 20%. So these single hops' barriers and rates shouldn't be taken for those of long-range diffusion. Changes between guests in one glass were off by a mean of 0.18 eV, or 65% of their measured size, and 8 of the 8 over 0.3 eV had the right sign. Ag's mean barrier in CuZr was 32% over a doubtful measurement that we had set aside beforehand. No solution energy was checked. Sites differ, so in nitrides and carbides a case's mean solution energy has a standard error of about 0.24 eV (34% of its typical size), and its mean barrier one of 0.23 eV (18%). In other hosts those are 0.16 eV (26%) and 0.18 eV (16%)."], "members": [{"member": "amorphous Co₅₀Ti₅₀"}, {"member": "amorphous Co₅₀Zr₅₀"}, {"member": "amorphous Co₅₀Ta₅₀"}, {"member": "amorphous Co₅₅W₄₅"}]}]}